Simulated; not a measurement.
{"formula": "Sr2Sc2O5", "space_group": "C2/m", "property": "band gap under pressure", "method": {"name": "r²SCAN, from cells of slightly less and more volume with the shape and atoms relaxed, at 0 K", "program": "dft", "known_error": "In our tests of r²SCAN on nine mostly stiff crystals without moments, the gap's dE/d ln V was on average 1.0 eV from the measured one and its dE/dP 7 meV per GPa, though a soft crystal's error per GPa can be many times that."}, "notes": ["The remaining notes are on the crystal's structure and ground state.", "The gap in r²SCAN is typically 20 to 30% too narrow, by our tests."], "caution": "Some of these results are doubtful; see the notes after them.", "values": {"gap_slope_with_pressure_meV_per_GPa": null, "gap_slope_with_log_volume_eV": null, "least_direct_gap_slope_with_log_volume_eV": null, "hydrostatic_bulk_modulus_GPa": 67.1}, "structure": {"cell": {"a": 11.486, "b": 4.15, "c": 6.101, "beta": 114.1}, "sites": [["Sr", "4i", 0.3861, 0, 0.6888], ["Sc", "4i", 0.1429, 0, 0.8654], ["O", "2a", 0, 0, 0], ["O", "4i", 0.1483, 0, 0.5502], ["O", "4i", 0.3387, 0, 0.0712]], "relaxed_in": "r²SCAN", "starting_structure": "a calculated one from the Alexandria database"}, "ground_state": {"method": "r²SCAN", "program": "dft", "energy_above_hull_meV_per_atom": 92, "band_gap_eV": 4.14, "magnetic_order": "none"}, "notes_on_the_results": {"notes": ["With 2% less and more volume (steps of 0.02 in ln V), and the shape and atoms relaxed, the pressure changes by +1.33 and −1.35 GPa, which is a bulk modulus of 67.1 GPa. Each 1% of volume changes a by 0.43%, b by 0.00% and c by 0.10%, and the angles too.", "The r²SCAN gap changes by −109 meV when squeezed and by +87 meV when stretched. Those make no single slope. The squeezed side alone gives a dE/d ln V of 5.45 eV and the stretched side 4.37, and neither counts as a result.", "The least direct gap changes by −68 meV when squeezed and by −120 meV when stretched. Those make no single slope. The squeezed side alone gives a dE/d ln V of 3.42 eV and the stretched side −5.98, and neither counts as a result."]}, "run_times": {"this_property": ["r²SCAN relaxation in a fixed cell, 5 runs (9 atoms, 288 k-points): from 14 s (2 steps) to 37 s (5 steps) on 4 vCPUs, summing to 1.9 min.", "r²SCAN relaxation in a fixed cell, 2 runs (9 atoms, 288 k-points, 4 steps): 11 to 14 s each on 16 vCPUs (AMD EPYC).", "r²SCAN single point with band energies, 3 runs (9 atoms, 72 k-points): from 11 s to 18 s (both of those: bands at 81 k-points) on 4 vCPUs (AMD EPYC), summing to 40 s.", "Together these used 17 vCPU-minutes."]}}